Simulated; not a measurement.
{"formula": "MgPdAuGa", "space_group": "Pmmm", "property": "orbital make-up of the electronic states", "method": {"name": "r²SCAN, with Löwdin's projections of the states", "program": "our DFT code", "known_error": "In our tests on 61 crystals, our DFT code and VASP agreed within 0.05 eV on a centre and 1 point on a share nine times in ten, but another choice of orbitals often changes a share by 10 to 60% of itself, and typically moves a centre by 0.1 eV, or by 0.3 for an early metal's d and 0.7 for a metal's p."}, "notes": ["Our DFT code projects the states on free atoms' orbitals, made orthogonal by Löwdin's method, and our own script averages over energy, so counts and shares are approximate.", "A shell's centre is the mean energy of the middle 80% of its filled states, over all its element's atoms, and its marks are the means around their 10% and 90% points. Its count includes its share of the bonds, so a formally empty shell has one too.", "Energies are from the Fermi level, and states are counted down to −12 eV, or −17 for Ga 4s and Ga 4p. A shell may have gaps between its marks, so its centre is a mean and needn't be a level. Weight in a distant band can pull a mark far out, and the centre too.", "Densities of states are of both spins, and are converged to about 5%, except beside narrow peaks and in dips. Those at the Fermi level are averaged over about 0.1 eV, so beside a steep edge they take in its tail.", "The rest of the states lies in shells that aren't named, such as most elements' outer s, or in no orbital, as between the atoms. Most metals' empty p shells aren't projected on, so their neighbours' counts and shares take in part of that weight.", "These states are calculated without spin–orbit coupling, which would split Au 5d."], "values": {"filled_shells": {"Pd 4d": {"electrons_per_atom": 9.5, "centre_eV": -3.32, "lower_mark_eV": -5.1, "upper_mark_eV": -1.9}, "Au 5d": {"electrons_per_atom": 9.7, "centre_eV": -5.45, "lower_mark_eV": -6.5, "upper_mark_eV": -3.5}, "Ga 4s": {"electrons_per_atom": 1.3, "centre_eV": -7.01, "lower_mark_eV": -9.5, "upper_mark_eV": -1.5}, "Ga 4p": {"electrons_per_atom": 2.6, "centre_eV": -3.85, "lower_mark_eV": -7.3, "upper_mark_eV": -0.6}}, "states_at_the_fermi_level_per_eV_per_atom": 0.28, "mean_states_per_eV_per_atom_in_ranges_from_the_fermi_level": {"−1.5 to 0 eV": 0.35, "−0.3 to 0 eV": 0.3, "0 to 0.3 eV": 0.27, "0 to 1.5 eV": 0.26}, "shares_at_the_fermi_level_percent": {"Ga 4p": 36, "Pd 4d": 17, "Ga 4s": 9, "Au 5d": 7, "the rest": 31}, "states_at_the_fermi_level_per_eV_per_atom_of_its_element": {"Pd 4d": 0.19, "Au 5d": 0.077, "Ga 4s": 0.1, "Ga 4p": 0.4}}, "structure": {"cell": {"a": 3.44, "b": 4.28, "c": 4.313}, "sites": [["Mg", "1a", 0, 0, 0], ["Pd", "1d", 0.5, 0, 0.5], ["Au", "1f", 0.5, 0.5, 0], ["Ga", "1g", 0, 0.5, 0.5]], "relaxed_in": "r²SCAN", "starting_structure": "a calculated one from the Alexandria database"}, "ground_state": {"method": "r²SCAN", "program": "our DFT code", "energy_above_hull_meV_per_atom": 99, "magnetic_order": "none"}, "notes_on_the_results": {"notes": ["Within 1.5 eV of the Fermi level the density of states, per eV and atom and averaged over about 0.1 eV, is highest (0.49) at −1.00 eV. Within 1.5 eV of the Fermi level it is lowest (0.20) at the lower end of that range."]}, "run_times": {"this_property": ["Our DFT code, r²SCAN single point with density of states (4 atoms, 640 k-points, 4,275-point k-mesh for the density of states): 38 s on 4 vCPUs (Intel Xeon)."]}}